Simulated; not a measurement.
{"molecule": "CF2ClBr", "what": "The cross section and rate for the ionisation of bromochlorodifluoromethane by electrons, with its polarisability, in the gas", "formula": "CBrClF2", "about": "Each species is calculated as one molecule in vacuum, in its lowest form found. Molecules are chosen to fill series, and some have never been made.", "series": ["The ions of CClBrX2, in the gas", "The ions of CF2BrX, in the gas", "The ions of CF2ClX, in the gas", "The ions of CFₙClBr, in the gas"], "method": {"structure": "The lowest form found of the neutral, a singlet, from starts that the learned potential OrbMol-v2 proposed. It was relaxed in ωB97X-D3(BJ), in PySCF.", "cross_section": "The binary-encounter-Bethe (BEB) model of Kim and Rudd (Phys. Rev. A 50, 3954), a formula with no fitted constant, on the binding and kinetic energies of Hartree–Fock orbitals from PySCF 2.15.1. Those are in def2-TZVP. The level with the largest share (94%) of the orbital that ωB97X-D3(BJ)'s ion lacks is moved to ωB97M-V's vertical ionisation energy, as is any that lies above that, and the others keep Hartree–Fock's energies, which are often too deep. The rates depend strongly on those levels, so they're rougher than the peak. It's the total over all the ions that a collision gives, but leaves out excitation followed by autoionisation. Orbitals of like energies are listed together. Atoms beyond Ne have that basis uncontracted, and SBKJC core potentials, after Huo and Kim (Chem. Phys. Lett. 319, 576). Ionisation from those cores is left out.", "on_G₀W₀'s_levels": "The same sum, on ωB97X-D3(BJ)'s orbitals in that basis, with their binding energies from PySCF's G₀W₀ (density-fitted, by analytic continuation), and with no level moved. Each estimates a band of the photoelectron spectrum, without spin–orbit coupling, though beyond about 20 eV a real band often breaks up into satellites. Levels that DFT puts deeper than 40 eV only keep DFT's energies, and are marked so. A level's make-up is Löwdin's, in the free atoms' orbitals.", "dipole_and_polarisability": "ωB97M-V without its VV10 term, in PySCF, with all electrons in x2c-TZVPPall and diffuse functions. The polarisability is the electronic part alone, from the dipole in small static fields."}, "checks_against_measurements": ["On 13 measured peak cross sections of main-group molecules (etchants, CO2 and halides of Si, Ga, Ge and Sn), BEB on Hartree–Fock's levels is off by a mean of 1.54 Å² (20.6%), and it misses the limits that were set beforehand (20% in values, 50% in their differences, and 85% of those with the right sign). Its mean signed error is -9.8%, and its largest is 3.71 Å². Its differences between related molecules are 38% off, and 10 of the 11 that are clearly not zero have the right sign. On those 13, BEB on G₀W₀'s levels is off by 22.7%, and misses the limits too. On 7 more (alcohols, oxides of nitrogen and C2H2), which are too few to judge, the two are off by 12.5% and 20.6%, or 16.1% and 19.5% with a rough value for SiMe4.", "The rates, and the cross sections away from the peak, aren't checked.", "On 240 measured photoelectron bands up to 20 eV, of 50 small closed-shell molecules with no metal (matched in order), G₀W₀ is off by a mean of 0.24 eV (1.6%) and at most 1.0 eV, which passes the limit of 3% that was set beforehand. On 58 measured first bands of closed shells, many with heavy atoms, G₀W₀ is off by a mean of 0.15 eV (1.3%) and at most 0.5 eV, which passes the limit of 3% that was set beforehand. Radicals' aren't checked.", "On 16 measured polarisabilities (of hydrides, halides, three metallocenes and OsO4), ωB97M-V is off by a mean of 0.31 Å³ (3.6%), which passes the limit of 6% that was set beforehand, as do its trends. Its mean signed error is -2.2%, and its largest is 0.93 Å³. Its differences between related molecules are 11% off, and 23 of the 23 that are clearly not zero have the right sign."], "vertical_ionisation_energy_eV": {"ωB97M-V": 11.32, "PBE0-D3(BJ)": 11.15, "r²SCAN-D4": 11.01, "B2GP-PLYP-D3(BJ)": 11.36, "CCSD(T)": 11.44}, "Hartree–Fock_orbitals_[binding_eV,kinetic_eV,electrons]": [[12.0, 21.1, 2, "moved to the ionisation energy"], [12.3, 21.1, 2], [13.7, 27.4, 4], [14.9, 43.7, 2], [17.6, 55.3, 2], [18.6, 92.2, 2], [19.6, 86.6, 2], [21.6, 64.3, 4], [22.4, 76.5, 2], [25.5, 67.5, 2], [29.7, 18.0, 2], [32.4, 25.3, 2], [45.1, 105.3, 2], [47.0, 94.2, 2], [314.2, 436.6, 2], [717.4, 1013.4, 4]], "BEB_cross_section_Å²": {"12 eV": 0.0818, "15 eV": 0.902, "20 eV": 2.75, "30 eV": 5.73, "50 eV": 8.57, "70 eV": 9.42, "100 eV": 9.45, "200 eV": 7.85, "500 eV": 4.8, "1000 eV": 2.96}, "its_peak": {"eV": 84, "Å²": 9.53}, "BEB_rate_coefficient_for_Maxwellian_electrons_m³_per_s": {"kT = 2 eV": {"value": 1.2e-16, "with_the_methods'_highest_and_lowest_ionisation_energies": [1.2e-16, 1.3e-16]}, "kT = 3 eV": {"value": 1.2e-15, "with_the_methods'_highest_and_lowest_ionisation_energies": [1.2e-15, 1.3e-15]}, "kT = 5 eV": {"value": 9.6e-15, "with_the_methods'_highest_and_lowest_ionisation_energies": [9.5e-15, 1e-14]}, "kT = 10 eV": {"value": 5.7e-14, "with_the_methods'_highest_and_lowest_ionisation_energies": [5.6e-14, 5.8e-14]}}, "on_G₀W₀'s_levels": {"G₀W₀_levels_[binding_eV,kinetic_eV,electrons,make-up]": [[11.6, 22.7, 4, "83% Br 4p"], [13.0, 27.7, 2, "60% Cl 3p, 31% Br 4p"], [13.0, 31.6, 2, "85% Cl 3p"], [13.9, 52.8, 2, "37% F 2p, 31% Cl 3p"], [16.1, 67.5, 2, "64% F 2p"], [16.1, 91.1, 2, "96% F 2p"], [16.9, 85.3, 2, "95% F 2p"], [19.2, 54.3, 4, "48% F 2p"], [20.4, 78.4, 2, "73% F 2p"], [22.8, 70.4, 2, "49% F 2p"], [26.0, 17.0, 2, "61% Br 4s"], [27.9, 26.0, 2, "52% Cl 3s"], [38.8, 105.7, 2, "82% F 2s"], [40.8, 92.5, 2, "70% F 2s"], [287.5, 436.1, 2, "100% C 1s", "DFT's"], [675.5, 1012.8, 4, "100% F 1s", "DFT's"]], "BEB_cross_section_Å²": {"12 eV": 0.0896, "15 eV": 1.11, "20 eV": 3.21, "30 eV": 6.6, "50 eV": 9.72, "70 eV": 10.6, "100 eV": 10.6, "200 eV": 8.73, "500 eV": 5.31, "1000 eV": 3.27}, "its_peak": {"eV": 82, "Å²": 10.7}, "BEB_rate_coefficient_for_Maxwellian_electrons_m³_per_s": {"kT = 2 eV": 1.4e-16, "kT = 3 eV": 1.5e-15, "kT = 5 eV": 1.1e-14, "kT = 10 eV": 6.5e-14}, "agreement": "Its first level, at 11.48 eV, is 1% above ωB97M-V's vertical ionisation energy without its spin–orbit shift. Its peak is 12% above that on Hartree–Fock's levels, and its rate at kT = 3 eV is 18% above theirs."}, "in_ωB97M-V": {"dipole_moment_D": 0.6, "mean_polarisability_Å³": 7.69}, "atoms_in_ωB97X-D3(BJ)_Å": "C 0.000 0.000 0.000; F 0.997 -0.688 -0.559; F 0.376 1.278 0.073; Cl -0.301 -0.613 1.616; Br -1.568 -0.140 -1.110", "run_times": ["ωB97X-D3(BJ) relaxations of a neutral species, with its vibrations, and its single points in four functionals and with spin–orbit coupling, and its ions at that structure, its Hartree–Fock orbitals and its dipole in small fields, in PySCF (5 atoms): 351 s on 4 vCPUs (AMD EPYC).", "ωB97X-D3(BJ) single points of a neutral and its cation, with the neutral's Hartree–Fock orbitals and G0W0 levels, in PySCF (5 atoms): 55 s on 4 vCPUs (AMD EPYC)."]}